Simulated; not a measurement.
{"formula": "KPuI4", "space_group": "Cmc2_1", "property": "relaxed structure and formation energy", "method": {"name": "r²SCAN+U (U = 1 eV on Pu)", "program": "dft", "known_error": "On 18 oxides and halides of Np and Pu in our tests, each left out of the fit of its elements' energies, it missed measured formation enthalpies by 0.04 eV per atom on average, but, partly against estimated enthalpies, it put some halides 0.05 to 0.27 too low."}, "notes": ["A learned potential took the relaxation's first steps, and DFT finished it. No distortion of lower symmetry was looked for, except any that an order of spins or orbitals brings, so the crystal may be unstable against one.", "The values with spin–orbit coupling rest on a further run, with no atom moved and the spins started along c. All the others leave it out.", "The hull is built from a list of measured and predicted phases of these elements, in the same method. Most of those were relaxed by a learned potential and then loosely by DFT, which in a few left the potential's cell as it was.", "The energies of the metals with a U, and of O₂, F₂ and Cl₂, each have a shift that is fitted to measured formation enthalpies.", "The density takes Pu's mass number as 244.", "A label such as I1 counts that element's sites, in the structure's order.", "The formation energy is relative to bcc K, Pu's fitted energy and solid I₂.", "Our list of phases has no other structure of this formula, so none was compared.", "The moments on plutonium are the spins alone, without the orbital moment, which opposes the spin and is usually as large or larger. The real moments on plutonium, and their order, may be quite different, or they may vanish. With five 5f electrons plutonium's real moment is about 1 μB at most, and with six it is zero, so a larger spin here doesn't mean a larger real moment.", "Plutonium has no stable isotope, so this crystal is radioactive.", "Its gap is called direct or indirect in the zone of the magnetic cell, which is twice as large as the crystal's primitive cell and folds its bands.", "The formation energy isn't corrected for spin–orbit coupling.", "In our tests on NpO₂ and PuO₂, the gap in r²SCAN+U was 0.9 to 1.4 eV too narrow (against the measured gaps in McCleskey et al., J. Appl. Phys. 113, 013515, 2013).", "r²SCAN+U can choose the wrong magnetic order, or give one to a crystal that really has none."], "caution": "Some of these results are doubtful; see the notes after them.", "structure": {"cell": {"a": 6.231, "b": 22.844, "c": 8.391}, "sites": [["K", "4a", 0, 0.1825, 0], ["Pu", "4a", 0, 0.4062, 0.0867], ["I", "4a", 0, 0.0924, 0.6114], ["I", "4a", 0, 0.2945, 0.2903], ["I", "4a", 0, 0.3364, 0.781], ["I", "4a", 0, 0.4717, 0.4242]], "relaxed_in": "r²SCAN+U (U = 1 eV on Pu)", "before_relaxation": {"source": "a calculated one from the Alexandria database", "space_group": "Cmc2_1", "cell": {"a": 6.193, "b": 23.154, "c": 8.346}, "sites": [["K", "4a", 0, 0.1805, 0], ["Pu", "4a", 0, 0.4081, 0.0788], ["I", "4a", 0, 0.0897, 0.5972], ["I", "4a", 0, 0.297, 0.2795], ["I", "4a", 0, 0.3396, 0.7707], ["I", "4a", 0, 0.4725, 0.4098]]}}, "values": {"formation_energy_eV_per_atom": -1.513, "energy_above_hull_meV_per_atom": 60, "band_gap_eV": 1.52, "gap_is_direct": true, "least_direct_gap_eV": 1.52, "density_g_per_cm3": 4.4, "volume_Å3_per_atom": 49.76, "magnetic_order": "antiferromagnetic", "kind_of_order_is_decided_in_this_method": true, "net_moment_μB_per_formula_unit": 0.0, "band_gap_with_spin_orbit_eV": 1.49, "dimensions_of_bonding": 3, "is_polar": true, "nearest_neighbours_Å": {"Pu–I": 3.02, "K–I": 3.53}, "neighbours": {"K": "7 I at 3.53 to 3.97 Å [2 more I at 4.74 Å]", "Pu": "6 I at 3.02 to 3.20 Å [PuI₆ octahedron, angles 84 to 96°]", "I1": "2 Pu at 3.12 Å (172° apart) and 1 K at 3.85 Å", "I2": "1 Pu at 3.07 Å and 3 K (1 at 3.53 and 2 at 3.62 Å)", "I3": "1 Pu at 3.02 Å and 3 K (2 at 3.93 and 1 at 3.97 Å)", "I4": "2 Pu at 3.11 and 3.20 Å (144° apart)"}, "lowest_mixture_of_other_formulas": [{"formula": "K2PuI5", "space_group": "Pnma", "share_of_atoms": 0.667, "formation_energy_eV_per_atom": -1.615, "structure_is_by_analogy": true}, {"formula": "PuI3", "space_group": "R-3", "share_of_atoms": 0.333, "formation_energy_eV_per_atom": -1.49, "structure_is_from": "Alexandria"}], "energy_above_that_mixture_meV_per_atom": 60}, "notes_on_the_results": {"notes": ["Through its 6 I, Pu shares corners with 4 Pu (Pu–I–Pu 144 to 172°). That count leaves out K.", "Occupations of the f shells' natural orbitals, out of 1 for each spin, with U = 1 eV on Pu: Pu, majority 1.00 × 3, 0.99 × 2, 0.10, 0.07 and minority 0.04, 0.03 × 2, 0.01 × 3, 0.00. These 5f orbitals are found without spin–orbit coupling, which would mix them, so the real states are combinations of them.", "The electrons with a U may settle in several states, and this is the lowest that a search found in this cell."]}, "run_times": {"relaxation_and_ground_state": ["The learned potential PET-OMat, first guess at the structure, which DFT may not use (12 atoms): 7 s on 4 vCPUs (AMD EPYC).", "r²SCAN+U single point, 9 runs (spin-polarised): from 2.4 min (12 atoms, 36 k-points, light settings) to 8.3 min (24 atoms, 12 k-points, light settings) on 4 vCPUs (Intel Xeon), summing to 43 min.", "r²SCAN+U single point, 6 runs (24 atoms, spin-polarised, light settings): from 35 s (9 k-points) to 82 s (18 k-points) on 16 vCPUs (Intel Xeon), summing to 5.4 min.", "r²SCAN+U search for the lowest filling of the orbitals, 2 runs (spin-polarised, light settings): 2.6 min (24 atoms, 2 k-points) and 8.2 min (12 atoms, 6 k-points) on 4 vCPUs (Intel Xeon).", "r²SCAN+U relaxation, 3 runs (spin-polarised): from 4.1 min (12 atoms, 72 k-points, 2 steps) to 11 min (24 atoms, 36 k-points, 2 steps) on 16 vCPUs (Intel Xeon), summing to 21 min.", "r²SCAN+U single point with band energies, 3 runs (24 atoms, spin-polarised): from 72 s (9 k-points, bands at 11 k-points) to 8.7 min (36 k-points, bands at 37 k-points) on 16 vCPUs, summing to 15 min.", "r²SCAN+U+SOC single point with band energies (24 atoms, 9 k-points, bands at 11 k-points): 11 min on 32 vCPUs (Intel Xeon).", "Together these used 20 vCPU-hours."]}}